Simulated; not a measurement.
{"formula": "BaMg", "space_group": "Imma", "property": "Bader charges", "method": {"name": "r²SCAN, with Bader's analysis of the density", "program": "our DFT code", "known_error": "In our tests on over 100 crystals, our DFT code's and VASP's mean charges of an element differed by 0.01 e in the median, and by about 0.3 e at most, in perchlorates, where our DFT code's match a calculation with all the electrons."}, "notes": ["A Bader charge is not an oxidation state: in a salt it's usually smaller, and in an alloy it also counts how the atoms share the space.", "Our own script averages the atoms' charges, and gives any maximum of the density on a bond between two like atoms of a non-metal or metalloid to those atoms.", "Electrons between the atoms, as in an electride, count as an atom's unless the density has a maximum there."], "structure": {"cell": {"a": 4.164, "b": 6.271, "c": 12.584}, "sites": [["Ba", "4e", 0, 0.25, 0.0973], ["Mg", "4e", 0, 0.25, 0.6611]], "relaxed_in": "r²SCAN", "starting_structure": "a calculated one from the Alexandria database"}, "values": {"mean_charges_e": {"Ba": 0.86, "Mg": -0.86}, "mean_basin_volumes_Å3": {"Ba": 37.8, "Mg": 44.3}}, "ground_state": {"method": "r²SCAN", "program": "our DFT code", "energy_above_hull_meV_per_atom": 46, "magnetic_order": "none"}, "notes_on_the_results": {"notes": ["The remaining notes are on the crystal's structure and ground state.", "Another structure of this formula, one built by analogy with a form of BaZn, in space group Pm-3m, lies 27 meV per atom below the crystal."]}, "run_times": {"this_property": ["Our DFT code, r²SCAN single point with Bader charges (4 atoms, 1,280 k-points): 33 s on 4 vCPUs (Intel Xeon)."]}}